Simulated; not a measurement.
{"series": "Loss of X from GeCl2X2 as a radical, in the gas", "what_changes": "the ligand X", "about": "These values are gathered from the members' own records, and the series may have further members that aren't given here. A pair of members is compared in the methods that have both. The methods disagree on it if two put it in opposite orders, each by more than any stated margin, and it's otherwise too close to tell if one is within that margin. Signs are counted likewise. A percentage is null where the mean size is within the margin. Agreement between methods doesn't show that they're right.", "quantities": [{"quantity": "the reaction's enthalpy at 298 K, in kJ/mol", "methods_and_checks": ["Single points, in Gaussian bases, on PBE0-D3(BJ) structures, with shared vibrational and spin–orbit terms. CCSD(T) is in a triple-zeta basis, with MP2's correction to quadruple zeta. A member may never have been made. The check that follows covers only the members that are marked as within it. On 36 measured main-group bond enthalpies (nearly all to H, halogens or alkyls, and none of them to Ga or In), ωB97M-V is off by a mean of 10 kJ/mol (3.1%), and passes the marks that were set beforehand."], "members": [{"member": "GeH2Cl2 (X = H)", "note": "It's within the check.", "ωB97M-V": 333.9, "PBE0-D3(BJ)": 322.8, "r²SCAN-D4": 322.2, "ωB97M(2)": 341.6, "CCSD(T)": 344.5}, {"member": "GeMe2Cl2 (X = Me)", "note": "It's within the check.", "ωB97M-V": 330.6, "PBE0-D3(BJ)": 322.1, "r²SCAN-D4": 303.3, "ωB97M(2)": 340.4, "CCSD(T)": 337.0}, {"member": "GeF2Cl2 (X = F)", "note": "It's within the check.", "ωB97M-V": 500.1, "PBE0-D3(BJ)": 487.0, "r²SCAN-D4": 494.8, "ωB97M(2)": 509.4, "CCSD(T)": 513.0}, {"member": "GeCl2(NH2)2 (X = NH2, amido)", "ωB97M-V": 354.5, "PBE0-D3(BJ)": 343.0, "r²SCAN-D4": 328.7, "ωB97M(2)": 366.4, "CCSD(T)": 363.5}, {"member": "GeCl2(NMe2)2 (X = NMe2, dimethylamido)", "ωB97M-V": 293.4, "PBE0-D3(BJ)": 274.5, "r²SCAN-D4": 253.1, "ωB97M(2)": 308.5, "CCSD(T)": 310.8}, {"member": "GeCl2(OH)2 (X = OH, hydroxo)", "ωB97M-V": 411.4, "PBE0-D3(BJ)": 400.3, "r²SCAN-D4": 397.5, "ωB97M(2)": 424.3, "CCSD(T)": 425.6}, {"member": "GeCl2(OiPr)2 (X = OiPr, isopropoxo)", "ωB97M-V": 365.3, "PBE0-D3(BJ)": 347.0, "r²SCAN-D4": 339.2, "ωB97M(2)": 380.9, "CCSD(T)": 386.4}], "agreement": {"margin": 4.0, "all methods": {"on_each_member's_sign": {"agree": 7, "disagree": 0}, "on_each_pair's_order": {"agree": 19, "disagree": 0, "too_close_to_tell": 2}}, "PBE0-D3(BJ) against ωB97M-V": {"on_each_member's_sign": {"agree": 7, "disagree": 0}, "on_each_pair's_order": {"agree": 19, "disagree": 0, "too_close_to_tell": 2}, "mean_difference": -13.2, "mean_absolute_difference_as_percent_of_the_mean_size": 3.6, "mean_absolute_difference_in_changes_between_members_as_percent_of_their_mean_size": 5.9}, "r²SCAN-D4 against ωB97M-V": {"on_each_member's_sign": {"agree": 7, "disagree": 0}, "on_each_pair's_order": {"agree": 20, "disagree": 0, "too_close_to_tell": 1}, "mean_difference": -21.5, "mean_absolute_difference_as_percent_of_the_mean_size": 5.8, "mean_absolute_difference_in_changes_between_members_as_percent_of_their_mean_size": 18.3}, "ωB97M(2) against ωB97M-V": {"on_each_member's_sign": {"agree": 7, "disagree": 0}, "on_each_pair's_order": {"agree": 20, "disagree": 0, "too_close_to_tell": 1}, "mean_difference": 11.8, "mean_absolute_difference_as_percent_of_the_mean_size": 3.2, "mean_absolute_difference_in_changes_between_members_as_percent_of_their_mean_size": 4.7}, "CCSD(T) against ωB97M-V": {"on_each_member's_sign": {"agree": 7, "disagree": 0}, "on_each_pair's_order": {"agree": 20, "disagree": 0, "too_close_to_tell": 1}, "mean_difference": 13.1, "mean_absolute_difference_as_percent_of_the_mean_size": 3.5, "mean_absolute_difference_in_changes_between_members_as_percent_of_their_mean_size": 7.9}}}, {"quantity": "the length of the bond that breaks, in Å", "methods_and_checks": ["Relaxed in PBE0-D3(BJ), in the DFT code. On 33 measured gas-phase bond lengths, PBE0-D3(BJ) is off by a mean of 0.009 Å (0.5%), and passes the marks that were set beforehand."], "members": [{"member": "GeH2Cl2 (X = H)", "PBE0-D3(BJ)": 1.519}, {"member": "GeMe2Cl2 (X = Me)", "PBE0-D3(BJ)": 1.927}, {"member": "GeF2Cl2 (X = F)", "PBE0-D3(BJ)": 1.7}, {"member": "GeCl2(NH2)2 (X = NH2, amido)", "PBE0-D3(BJ)": 1.8}, {"member": "GeCl2(NMe2)2 (X = NMe2, dimethylamido)", "PBE0-D3(BJ)": 1.802}, {"member": "GeCl2(OH)2 (X = OH, hydroxo)", "PBE0-D3(BJ)": 1.737}, {"member": "GeCl2(OiPr)2 (X = OiPr, isopropoxo)", "PBE0-D3(BJ)": 1.742}]}]}